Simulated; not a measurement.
{"formula": "La2Ir2Sn", "space_group": "C2/c", "property": "optical response and colour of a metal", "method": {"name": "r²SCAN", "program": "dft", "known_error": "In our tests on 21 metals, its reflectance near 633 nm missed the measured one by 4 percentage points in the median, but by 19 to 28 in copper, TiN and AuAl₂, and in an earlier test by 38 in VN."}, "notes": ["The spectrum is that of independent particles, without local fields or spin–orbit coupling. The free electrons' damping isn't calculated, but taken as 0.1 eV. The transitions between bands are smeared by 0.1 eV, and their lifetimes, which would smooth peaks and dips, are left out.", "A reflectance is a flat surface's at normal incidence, and the colour is that of its mirror reflection in daylight. They and ε are means over polarisations. The film is free-standing and has that mean ε, and the sunlight is AM1.5G. The sphere is far smaller than the wavelength, and a value for a range is a mean over photon energy. The dip is the lowest clear local minimum from 390 to 750 nm, and its place is only rough.", "r²SCAN misplaces the f levels of La, so the transitions from or to them are unreliable.", "The lowest plasmon is taken as the first energy at which ε₁ rises through zero with an ε₂ under 2, or under 5 if that zero is sharp. The strongest peak of energy loss can lie far higher. Over 8 eV ε₁ often grazes zero, so the plasmon can be many eV wide, and another zero could have counted. Its energy hasn't been tested against measurement."], "structure": {"cell": {"a": 10.239, "b": 5.781, "c": 8.26, "beta": 103.8}, "sites": [["La", "8f", 0.1462, 0.1606, 0.1476], ["Ir", "8f", 0.1409, 0.3649, 0.495], ["Sn", "4e", 0, 0.6516, 0.25]], "relaxed_in": "r²SCAN", "starting_structure": "a calculated one from the Open Quantum Materials Database"}, "values": {"unscreened_plasma_energy_of_free_electrons_eV": 2.23, "least_unscreened_plasma_energy_over_polarisations_eV": 1.87, "polarisation_of_plasmon_and_onset": "in the direction in which the crystal conducts best", "lowest_plasmon_eV": 12.19, "interband_onset_eV": null, "reflectance_percent": {"450 nm": 47, "550 nm": 49, "633 nm": 50, "650 nm": 50}, "permittivity_at_633_nm": {"ε1": 4.8, "ε2": 19}, "dip_in_reflectance": {"wavelength_nm": 490, "reflectance_percent": 47}, "interband_ε2": {"0.5 eV": 62, "0.75 eV": 34, "1 eV": 32, "1.25 eV": 25, "1.5 eV": 22, "2 eV": 19, "3 eV": 17, "5 eV": 8.9}, "colour_CIELAB": {"L*": 75, "a*": 1, "b*": 1, "C*": 2}, "sunlight_absorbed_by_an_opaque_piece_percent": 47, "daylight_through_a_10_nm_film_percent": 25, "width_of_hyperbolic_range_eV": 0.0, "absorption_of_a_small_sphere_in_water_um2_per_um3": {"400 to 700 nm": 13, "700 to 1350 nm": 5.1}, "mean_interband_ε2_from_800_to_2500_nm": 32}, "ground_state": {"method": "r²SCAN", "program": "dft", "energy_above_hull_meV_per_atom": 0, "magnetic_order": "none"}, "notes_on_the_results": {"notes": ["The free electrons' plasma energy is 2.23 eV (2.7 at 17° from c, 2.1 along b and 1.9 at 31° from a). The plasmon is given for light polarised in the direction in which the crystal conducts best. That polarisation's ε₁ first rises through zero at 0.81 eV, but with an ε₂ of 39 that is too damped to count as a plasmon. The lowest zero that is sharp, or has little loss, is the plasmon at 12.19 eV.", "For light polarised in the direction in which the crystal conducts best, the ε₂ of the transitions between bands is already over 1 at 0.3 eV, the lowest energy that is looked at, so no onset is given. A clear window, in which it stays under 1 just above the plasmon, is looked for only where the plasmon lies under 5 eV.", "At 633 nm, depending on the polarisation, the reflectance runs from 47 to 53%, a contrast of 6 points.", "The absorption of a small sphere of it in water has no strong, clear peak between 0.5 and 5 eV, but rises to 58 μm² per μm³ by 5 eV. The sphere's plasmon needs ε₁ near −3.5 and a small ε₂.", "From 0.3 eV, the lowest energy that is looked at, to 1.46 eV, ε₁ is negative for one polarisation and positive for another, and that is the widest of several such stretches. But to count as hyperbolic it has to be larger in size than ε₂ in both, and no such range is 0.05 eV wide. Within that stretch it comes nearest at 0.36 eV, where ε is −30 + 109i at 3° from c and 30 + 98i nearly perpendicular to the bc plane."]}, "run_times": {"this_property": ["r²SCAN single point with independent-particle optics (10 atoms, 240 k-points, 206 bands, k·p interpolation between the k-points): 3.9 min on 4 vCPUs (AMD EPYC)."]}}